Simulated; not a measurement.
{"formula": "Y3Mg3PtCuAg", "space_group": "P-6", "property": "orbital make-up of the electronic states", "method": {"name": "r²SCAN, with Löwdin's projections of the states", "program": "our DFT code", "known_error": "In our tests on 61 crystals, our DFT code and VASP agreed within 0.05 eV on a centre and 1 point on a share nine times in ten, but another choice of orbitals often changes a share by 10 to 60% of itself, and typically moves a centre by 0.1 eV, or by 0.3 for an early metal's d and 0.7 for a metal's p."}, "notes": ["Our DFT code projects the states on free atoms' orbitals, made orthogonal by Löwdin's method, and our own script averages over energy, so counts and shares are approximate.", "A shell's centre is the mean energy of the middle 80% of its filled states, over all its element's atoms, and its marks are the means around their 10% and 90% points. Its count includes its share of the bonds, so a formally empty shell has one too.", "Energies are from the Fermi level, and states are counted down to −12 eV, or −17 for Y 4d. A shell may have gaps between its marks, so its centre is a mean and needn't be a level. Weight in a distant band can pull a mark far out, and the centre too.", "Densities of states are of both spins, and are converged to about 5%, except beside narrow peaks and in dips. Those at the Fermi level are averaged over about 0.1 eV, so beside a steep edge they take in its tail.", "The d shell of Y is wide enough to take in part of the neighbours' states, so its weight in the filled states and at the Fermi level can be too high.", "These states are calculated without spin–orbit coupling, which would split Pt 5d."], "caution": "Some of these results are doubtful; see the notes after them.", "values": {"filled_shells": {"Y 4d": {"electrons_per_atom": 2.3, "centre_eV": -1.9, "lower_mark_eV": -4.5, "upper_mark_eV": -0.2}, "Pt 5d": {"electrons_per_atom": 9.0, "centre_eV": -3.64, "lower_mark_eV": -4.1, "upper_mark_eV": -2.8}, "Cu 3d": {"electrons_per_atom": 9.8, "centre_eV": -3.11, "lower_mark_eV": -3.4, "upper_mark_eV": -2.8}, "Ag 4d": {"electrons_per_atom": 9.8, "centre_eV": -5.34, "lower_mark_eV": -5.5, "upper_mark_eV": -5.0}}, "states_at_the_fermi_level_per_eV_per_atom": 0.79, "mean_states_per_eV_per_atom_in_ranges_from_the_fermi_level": {"−1.5 to 0 eV": 0.5, "−0.3 to 0 eV": 0.84, "0 to 0.3 eV": 0.71, "0 to 1.5 eV": 0.61}, "shares_at_the_fermi_level_percent": {"Y 4d": 54, "Pt 5d": 2, "Cu 3d": 1, "Ag 4d": 1, "the rest": 42}, "states_at_the_fermi_level_per_eV_per_atom_of_its_element": {"Y 4d": 1.3, "Pt 5d": 0.14, "Cu 3d": 0.088, "Ag 4d": 0.047}}, "structure": {"cell": {"a": 7.624, "c": 3.946}, "sites": [["Y", "3j", 0.3137, 0.0689, 0], ["Mg", "3k", 0.092, 0.6659, 0.5], ["Pt", "1b", 0, 0, 0.5], ["Cu", "1c", "1/3", "2/3", 0], ["Ag", "1f", "2/3", "1/3", 0.5]], "relaxed_in": "r²SCAN", "starting_structure": "a calculated one from the Open Quantum Materials Database"}, "ground_state": {"method": "r²SCAN", "program": "our DFT code", "energy_above_hull_meV_per_atom": 0, "magnetic_order": "none"}, "notes_on_the_results": {"notes": ["Within 1.5 eV of the Fermi level the density of states, per eV and atom and averaged over about 0.1 eV, is highest (0.89) at +1.40 eV. Within 1.5 eV of the Fermi level it is lowest (0.26) at −1.15 eV.", "The rest of the states lies in shells that aren't named, such as most elements' outer s, or in no orbital, as between the atoms. At the Fermi level it is so large that the named shells are a poor description. Most metals' empty p shells aren't projected on, so their neighbours' counts and shares take in part of that weight."]}, "run_times": {"this_property": ["Our DFT code, r²SCAN single point with density of states (9 atoms, 324 k-points, 1,700-point k-mesh for the density of states): 38 s on 16 vCPUs (AMD EPYC)."]}}